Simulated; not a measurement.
{"formula": "ScHfZn3", "space_group": "Cmcm", "property": "electric field gradients and quadrupole couplings", "method": {"name": "r²SCAN", "program": "dft", "known_error": "In our tests on 74 crystals, 83 quadrupole couplings of various elements lay typically 10% from the measured ones, and within 25% four times in five, though small ones can be far off."}, "notes": ["The gradients are for atoms at rest. Vzz is the tensor's principal value of largest size. A coupling is the size of eQVzz/h, for the isotope's tabulated quadrupole moment Q (Stone, IAEA, INDC(NDS)-0833, 2021). A site's number counts its element's sites in the structure's order.", "Spin–orbit coupling is left out, which can move the gradients at and beside Hf. In our tests it moved some heavy elements' by next to nothing, and Bi's in Bi₂Se₃ by over half."], "caution": "Some of these results are doubtful; see the notes after them.", "structure": {"cell": {"a": 3.219, "b": 25.816, "c": 4.223}, "sites": [["Sc", "4c", 0, 0.0739, 0.25], ["Hf", "4c", 0, 0.784, 0.25], ["Zn", "4c", 0, 0.3796, 0.25], ["Zn", "4c", 0, 0.4761, 0.25], ["Zn", "4c", 0, 0.6731, 0.25]], "relaxed_in": "r²SCAN", "starting_structure": "a calculated one from the Alexandria database"}, "values": {"sites": {"Sc": {"Vzz_1e21_V_per_m2": -2.17, "asymmetry": 0.12, "Vzz_axis": "along a (towards a neighbouring Sc)", "isotope": "45Sc", "quadrupole_coupling_size_MHz": 11.5, "highest_NQR_line_MHz": 2.47}, "Hf": {"Vzz_1e21_V_per_m2": -21.8, "asymmetry": 0.22, "isotope": "177Hf", "quadrupole_coupling_size_MHz": 1773, "highest_NQR_line_MHz": 378}, "Zn1": {"Vzz_1e21_V_per_m2": 5.96, "asymmetry": 0.24, "isotope": "67Zn", "quadrupole_coupling_size_MHz": 17.6, "highest_NQR_line_MHz": 5.22}, "Zn2": {"Vzz_1e21_V_per_m2": 8.4, "asymmetry": 0.06, "isotope": "67Zn", "quadrupole_coupling_size_MHz": 24.8, "highest_NQR_line_MHz": 7.43}, "Zn3": {"Vzz_1e21_V_per_m2": 7.73, "asymmetry": 0.13, "isotope": "67Zn", "quadrupole_coupling_size_MHz": 22.8, "highest_NQR_line_MHz": 6.82}}}, "ground_state": {"method": "r²SCAN", "program": "dft", "energy_above_hull_meV_per_atom": 17, "magnetic_order": "none"}, "notes_on_the_results": {"notes": ["At Hf, Zn1, Zn2 and Zn3, a coarser mesh of k-points may change the gradient by up to a quarter, or by 0.04 × 10²¹ V/m² where it is small."]}, "run_times": {"this_property": ["r²SCAN single point with electric field gradients, 2 runs (10 atoms): 26 s (1,280 k-points) and 35 s (2,500 k-points) on 16 vCPUs (AMD EPYC)."]}}